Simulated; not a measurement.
{"formula": "NaAcP2S6", "space_group": "P-1", "property": "refractive index and optical absorption", "method": {"name": "r²SCAN by independent particles, moved to HSE06's gap, without excitons, local fields, phonons or spin–orbit coupling", "program": "dft", "known_error": "In our tests on 54 crystals with direct gaps over 1.2 eV, it missed the refractive index measured below the gap by 3% on average, while Abbe numbers were about a quarter too high, and absorption near the edge was often only half the measured."}, "notes": ["Local fields, which are strong in a molecule or a molecular ion, would lower the index most along its bonds, and can halve the birefringence.", "The onsets share the error of HSE06's gap. In our tests on 150 semiconductors to which it gave 1 to 4 eV, HSE06 missed the measured gap by 0.3 eV on average, and was up to about 1 eV too narrow in ionic ones.", "Coordinates of k are in the reciprocal axes of the conventional cell.", "The remaining notes are on the crystal's structure and ground state.", "The gap in r²SCAN is typically 20 to 30% too narrow, by our tests."], "structure": {"cell": {"a": 7.18, "b": 7.402, "c": 9.582, "alpha": 87.76, "beta": 85.86, "gamma": 86.8}, "sites": [["Na", "2i", 0.0115, 0.0923, 0.2203], ["Ac", "2i", 0.4868, 0.6076, 0.2503], ["P", "2i", 0.1357, 0.5395, 0.536], ["P", "2i", 0.4399, 0.8935, 0.9393], ["S", "2i", 0.105, 0.536, 0.7477], ["S", "2i", 0.1868, 0.7842, 0.4471], ["S", "2i", 0.2124, 0.8087, 0.056], ["S", "2i", 0.321, 0.3364, 0.4685], ["S", "2i", 0.3497, 0.3047, 0.0624], ["S", "2i", 0.3846, 0.9997, 0.7496]], "relaxed_in": "r²SCAN", "starting_structure": "a guess, made by putting other elements into another crystal's structure, and relaxing or resizing it with learned potentials"}, "values": {"refractive_index_at_long_wavelengths": 2.19, "electronic_permittivity": 4.78, "refractive_index_at_589_nm": 2.27, "refractive_index_at_589_nm_by_polarisation": {"at 48° from b": 2.19, "at 40° from a": 2.26, "at 35° from c": 2.36}, "birefringence_at_long_wavelengths": 0.154, "birefringence_at_589_nm": 0.167, "abbe_number": 20, "onset_of_direct_absorption_at_1_per_μm_eV": 4.08, "onset_above_band_gap_eV": 0.18, "onset_of_direct_absorption_at_10_per_μm_eV": 4.47, "direct_absorption_at_589_nm_per_μm": 0, "efficiency_of_an_ideal_solar_cell_0.5_μm_thick_by_direct_absorption_percent": 0.0}, "ground_state": {"method": "r²SCAN", "program": "dft", "energy_above_hull_meV_per_atom": 0, "magnetic_order": "none"}, "notes_on_the_results": {"notes": ["Every transition is moved up by 0.64 eV, which makes the least direct gap 3.90 eV, as in HSE06. That is also its band gap.", "The transition across r²SCAN's least direct gap, at the zone-boundary point k = (0.5, 0, 0.5), is weak: its Kane energy 2|p|²/m is 0.07 eV, as a mean over polarisations. The first transition at that point whose mean Kane energy is 1 eV or more lies 0.77 eV higher.", "Some polarisation reaches 1 per μm at 4.02 eV, and at 4.20 eV all of them do, a spread of 0.18 eV. The first polarisation lies at 40° from a and the last at 41° from b, 82° apart.", "Up to 11 eV, the mean ε₂, smoothed by 0.1 eV, has peaks of 7.3 at 6.9 eV and 6.9 at 8.7 eV."]}, "run_times": {"this_property": ["HSE06 single point with band energies (20 atoms, 12 k-points, bands at 6 k-points): 16 s on 32 vCPUs (AMD EPYC).", "r²SCAN single point with independent-particle optics, 2 runs (20 atoms, 36 k-points): 37 s (1 k-point for the optics, 65 empty bands) and 3.4 min (116 empty bands, k·p interpolation between the k-points) on 16 vCPUs (Intel Xeon).", "Together these used 72 vCPU-minutes."]}}